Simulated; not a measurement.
{"formula": "K2ThI2Br4", "space_group": "I4/mmm", "property": "spin–orbit splittings at the band edges", "method": {"name": "r²SCAN with spin–orbit coupling", "program": "dft", "known_error": "In our tests on 11 semiconductors with no atom heavier than tellurium, r²SCAN's split-off energies were typically 5% under the measured ones (in Carrier and Wei, arXiv:cond-mat/0403409), while its gaps are usually too narrow, and its spin splittings have had only one test against measurement (Sakano et al., arXiv:1205.3005)."}, "notes": ["The bands, and so the gap, were made self-consistent with spin–orbit coupling, with no atom moved.", "The crystal has an inversion, which with time reversal keeps every level twofold, so no band's spins are split.", "The remaining notes are on the crystal's structure and ground state.", "The gap of a halide in r²SCAN+rVV10 is typically 25 to 35% too narrow, by our tests.", "With spin–orbit coupling a gap in r²SCAN+rVV10 is usually too narrow, so it needn't be nearer the real one than the gap without."], "values": {"r²SCAN_gap_without_the_coupling_eV": 4.01, "r²SCAN_gap_with_the_coupling_eV": 3.8, "valence_top_at": "Γ", "conduction_bottom_at": "Γ", "valence_spin_splitting_meV": 0, "valence_spin_splitting_coefficient_α_eV_Å": 0, "conduction_spin_splitting_meV": 0, "conduction_spin_splitting_coefficient_α_eV_Å": 0}, "structure": {"cell": {"a": 7.703, "c": 11.914}, "sites": [["K", "4d", 0, 0.5, 0.25], ["Th", "2a", 0, 0, 0], ["I", "4e", 0, 0, 0.2593], ["Br", "8h", 0.2574, 0.2574, 0]], "relaxed_in": "r²SCAN+rVV10", "starting_structure": "a calculated one from the Alexandria database"}, "ground_state": {"method": "r²SCAN+rVV10", "program": "dft", "energy_above_hull_meV_per_atom": 55, "magnetic_order": "none"}, "notes_on_the_results": {"notes": ["Without the coupling, neither edge is a threefold level that lies clear of the other bands, so no split-off energy is given."]}, "run_times": {"this_property": ["r²SCAN single point, 2 runs (9 atoms): 7 s (3×3×3 k-mesh) and 16 s (5×5×5 k-mesh) on 4 vCPUs (Intel Xeon).", "r²SCAN single point with band energies, 2 runs (9 atoms, 3×3×3 k-mesh): 9 s (bands at 3 k-points) and 16 s (bands at 28 k-points) on 4 vCPUs (Intel Xeon).", "r²SCAN+SOC single point with band energies (9 atoms, 3×3×3 k-mesh, with a search for the band edges over many further k-points): 10 s on 16 vCPUs (Intel Xeon).", "Together these used 5.9 vCPU-minutes."]}}